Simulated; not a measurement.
{"material": "amorphous Y₀.₈Si₀.₂O₁.₆ on monolayer WS₂", "family": "amorphous insulators on monolayer channels", "design": {"channel": "WS2", "host": "Y", "guest": "Si", "share": 0.2, "nitrogen": 0}, "what": "one cell of amorphous Y₀.₈Si₀.₂O₁.₆", "formula": "Y32O64Si8", "method": "Quenched from the melt with the learned potential PET-MAD, which also gave the vibrations, and relaxed with its cell in r²SCAN (our DFT code). The gap with vibrations is from one snapshot, so its difference from the gap at rest is noisy. A gap is at Γ. It passes over one filled level for every 20 anions, and up to as many empty ones that are spread over fewer than ten atoms. The optical permittivity is from r²SCAN in VASP.", "check_against_measurements": {"summary": "This method failed its check, against 20 barriers for holes by photoemission on MoS₂ and WS₂ of one or more layers. A change of insulator was 1.31 eV off (root mean square), where 0.5 was allowed and predicting no change gives 1.28. The values were 1.0 eV off, and the worst, one each of TiO₂ and ZnO, 2.5 eV. Three changes of channel on silica were 0.95 eV off, against 0.57. Six conduction edges by internal photoemission were from 0.4 eV too low to 1.4 eV too high. These figures are from before hydrogen was tethered to the anions in the melt. The channel's gap, which the barrier for electrons subtracts, is unchecked, as are the density, the permittivity and the bonds.", "properties": {}}, "caveats": ["By our own rule, a cell is partly crystallised if its cations' strongest Bragg peak is over half a perfect crystal's. Glassy ones have 0.15 to 0.4 of it, and some lie between.", "The hybrid's gaps of these glasses can miss those of real films by about 2 eV either way. Silica's is 9.9 eV against a measured 8.9 (Afanas'ev and Stesmans, 2000)."], "quench_ps": 13.8, "partly_crystallised": false, "density_g_cm3": 4.629, "optical_permittivity_zz": 3.492, "gap_ev": {"r2scan": 4.348, "hse06": 5.364, "dielectric_dependent_pbe0": 6.437, "dielectric_dependent_pbe0_with_vibrations": 6.281}, "cations": {"Si": {"anions_around": 4.0, "median_bond_angstrom": 1.633}, "Y": {"anions_around": 6.531, "median_bond_angstrom": 2.312}}, "largest_force_left_ev_angstrom": 0.018, "structure_from_learned_potential": {"lattice_angstrom": [[11.394, 0.0, 0.0], [0.0, 11.394, 0.0], [0.0, 0.0, 11.394]], "sites_fractional": [["O", 0.2108, 0.9716, 0.7495], ["O", 0.2916, 0.5149, 0.1974], ["Y", 0.3227, 0.4423, 0.7264], ["O", 0.53, 0.0716, 0.174], ["Si", 0.2157, 0.8787, 0.2659], ["Y", 0.6125, 0.9365, 0.7317], ["O", 0.1678, 0.4013, 0.8176], ["O", 0.4339, 0.8891, 0.8361], ["Y", 0.0524, 0.9637, 0.869], ["O", 0.5363, 0.2407, 0.5401], ["O", 0.9024, 0.6728, 0.1705], ["Y", 0.7112, 0.273, 0.4267], ["Y", 0.6801, 0.1469, 0.9981], ["O", 0.0891, 0.1425, 0.5117], ["O", 0.5096, 0.4989, 0.1101], ["Y", 0.8486, 0.7529, 0.7229], ["Y", 0.0472, 0.7328, 0.0636], ["O", 0.9645, 0.9077, 0.7163], ["Y", 0.469, 0.9535, 0.0117], ["O", 0.5576, 0.0819, 0.8614], ["Y", 0.7509, 0.5559, 0.2472], ["Y", 0.1039, 0.9582, 0.5813], ["Si", 0.5412, 0.1329, 0.2996], ["Si", 0.5998, 0.4277, 0.028], ["O", 0.6655, 0.7074, 0.1664], ["Y", 0.7968, 0.9878, 0.4908], ["O", 0.6857, 0.7771, 0.8361], ["O", 0.4355, 0.0913, 0.3914], ["Y", 0.6466, 0.6855, 0.501], ["O", 0.0215, 0.3633, 0.465], ["O", 0.4087, 0.2758, 0.7731], ["Y", 0.9407, 0.7598, 0.3467], ["O", 0.5439, 0.2756, 0.2975], ["Si", 0.1799, 0.4726, 0.1153], ["O", 0.2848, 0.1699, 0.1944], ["O", 0.2292, 0.3529, 0.0553], ["Y", 0.4543, 0.6541, 0.2243], ["Si", 0.4491, 0.1275, 0.5334], ["O", 0.8712, 0.177, 0.4836], ["O", 0.0995, 0.0947, 0.058], ["O", 0.7364, 0.6, 0.6606], ["Si", 0.9983, 0.225, 0.4383], ["Y", 0.3665, 0.0891, 0.7784], ["O", 0.3127, 0.3393, 0.3716], ["Y", 0.878, 0.4897, 0.5679], ["O", 0.5511, 0.2936, 0.0359], ["O", 0.1389, 0.5696, 0.022], ["Y", 0.1011, 0.2675, 0.9241], ["O", 0.8375, 0.1619, 0.1133], ["O", 0.1302, 0.7699, 0.888], ["O", 0.0092, 0.1446, 0.8126], ["O", 0.3159, 0.1558, 0.5698], ["Y", 0.5555, 0.6261, 0.7659], ["Y", 0.8191, 0.4499, 0.8929], ["O", 0.7358, 0.4378, 0.0782], ["O", 0.9348, 0.8908, 0.0182], ["O", 0.2878, 0.7604, 0.2843], ["O", 0.6122, 0.4724, 0.8898], ["O", 0.2016, 0.7691, 0.5968], ["Y", 0.2396, 0.158, 0.3857], ["O", 0.1969, 0.5321, 0.5967], ["O", 0.492, 0.7409, 0.6221], ["O", 0.896, 0.6429, 0.9019], ["Y", 0.6263, 0.8883, 0.233], ["Y", 0.59, 0.3054, 0.7288], ["O", 0.9638, 0.8996, 0.474], ["O", 0.365, 0.6074, 0.8092], ["O", 0.6589, 0.0846, 0.3663], ["O", 0.8143, 0.3817, 0.3157], ["O", 0.7482, 0.3487, 0.5964], ["Y", 0.187, 0.4863, 0.3793], ["O", 0.4831, 0.0187, 0.6156], ["Y", 0.9373, 0.0156, 0.1721], ["Si", 0.1221, 0.6505, 0.5719], ["O", 0.0812, 0.6462, 0.4359], ["Y", 0.8662, 0.2114, 0.7047], ["O", 0.3613, 0.5866, 0.4224], ["Y", 0.4685, 0.4306, 0.4549], ["O", 0.2642, 0.9509, 0.1491], ["O", 0.9318, 0.4233, 0.7423], ["O", 0.0807, 0.4451, 0.2157], ["Y", 0.0663, 0.5561, 0.834], ["O", 0.2236, 0.951, 0.3905], ["O", 0.968, 0.3795, 0.9921], ["Y", 0.9244, 0.3237, 0.1741], ["O", 0.5335, 0.7876, 0.373], ["O", 0.4695, 0.8139, 0.1266], ["O", 0.6748, 0.9449, 0.0436], ["O", 0.8188, 0.6302, 0.4211], ["Y", 0.2897, 0.7833, 0.7831], ["O", 0.5055, 0.4686, 0.6434], ["O", 0.595, 0.5355, 0.3658], ["Si", 0.2374, 0.082, 0.0942], ["O", 0.7388, 0.0756, 0.6609], ["O", 0.0053, 0.6442, 0.6554], ["Y", 0.3928, 0.3355, 0.1629], ["O", 0.7277, 0.8405, 0.5877], ["O", 0.0787, 0.8537, 0.2266], ["O", 0.0211, 0.1889, 0.2997], ["Y", 0.7681, 0.7748, 0.0158], ["O", 0.7471, 0.266, 0.8496], ["O", 0.8167, 0.9102, 0.2869], ["Y", 0.369, 0.7718, 0.4718], ["O", 0.3123, 0.0889, 0.9732]]}, "structure_after_r2scan": {"lattice_angstrom": [[11.654, -0.282, -0.107], [-0.282, 11.219, 0.098], [-0.107, 0.098, 11.24]], "sites_fractional": [["O", 0.204, 0.9744, 0.7526], ["O", 0.302, 0.5234, 0.1921], ["Y", 0.3249, 0.4445, 0.7473], ["O", 0.5363, 0.0717, 0.1662], ["Si", 0.2156, 0.8664, 0.2634], ["Y", 0.609, 0.9336, 0.7188], ["O", 0.1625, 0.387, 0.8148], ["O", 0.4256, 0.8875, 0.8296], ["Y", 0.05, 0.9635, 0.8647], ["O", 0.5293, 0.2277, 0.5446], ["O", 0.8886, 0.6604, 0.1689], ["Y", 0.7092, 0.2631, 0.4376], ["Y", 0.6817, 0.1495, 0.0016], ["O", 0.0949, 0.1527, 0.5059], ["O", 0.5288, 0.4964, 0.1226], ["Y", 0.8486, 0.757, 0.7263], ["Y", 0.0304, 0.7159, 0.0509], ["O", 0.9589, 0.9232, 0.7026], ["Y", 0.4732, 0.9517, 0.0043], ["O", 0.5604, 0.088, 0.8471], ["Y", 0.7336, 0.5518, 0.2504], ["Y", 0.1106, 0.9667, 0.5762], ["Si", 0.5419, 0.1298, 0.2949], ["Si", 0.6059, 0.423, 0.0341], ["O", 0.6628, 0.7125, 0.173], ["Y", 0.814, 0.9858, 0.491], ["O", 0.6856, 0.7817, 0.8368], ["O", 0.4325, 0.0841, 0.3793], ["Y", 0.6464, 0.6829, 0.505], ["O", 0.0351, 0.3765, 0.4596], ["O", 0.4022, 0.2734, 0.7756], ["Y", 0.9424, 0.7551, 0.3423], ["O", 0.5477, 0.2742, 0.2993], ["Si", 0.1904, 0.4811, 0.1073], ["O", 0.2922, 0.1637, 0.1864], ["O", 0.2325, 0.357, 0.055], ["Y", 0.4595, 0.6578, 0.2267], ["Si", 0.443, 0.1107, 0.5241], ["O", 0.8803, 0.1874, 0.4885], ["O", 0.1104, 0.084, 0.0524], ["O", 0.7391, 0.5983, 0.6655], ["Si", 0.0049, 0.236, 0.4361], ["Y", 0.3632, 0.0826, 0.7739], ["O", 0.3139, 0.3414, 0.3616], ["Y", 0.8705, 0.4945, 0.5592], ["O", 0.5482, 0.2893, 0.0349], ["O", 0.1518, 0.5759, 0.0081], ["Y", 0.0892, 0.2662, 0.9372], ["O", 0.847, 0.1695, 0.1081], ["O", 0.117, 0.7693, 0.8778], ["O", 0.9932, 0.1454, 0.8248], ["O", 0.3137, 0.1366, 0.5602], ["Y", 0.5592, 0.6262, 0.7751], ["Y", 0.8164, 0.4551, 0.8884], ["O", 0.7411, 0.4272, 0.0829], ["O", 0.9326, 0.8889, 0.0167], ["O", 0.2941, 0.7575, 0.2995], ["O", 0.6185, 0.475, 0.8971], ["O", 0.2017, 0.7879, 0.5901], ["Y", 0.2368, 0.1572, 0.3748], ["O", 0.1908, 0.5758, 0.6643], ["O", 0.5063, 0.7418, 0.6269], ["O", 0.8942, 0.6453, 0.9023], ["Y", 0.6319, 0.8946, 0.2357], ["Y", 0.5842, 0.2953, 0.7361], ["O", 0.9724, 0.8979, 0.4654], ["O", 0.3803, 0.6095, 0.8306], ["O", 0.6555, 0.0769, 0.3643], ["O", 0.8124, 0.3868, 0.3311], ["O", 0.7385, 0.35, 0.6008], ["Y", 0.1919, 0.4941, 0.3725], ["O", 0.4698, 0.992, 0.5986], ["Y", 0.9424, 0.0222, 0.1657], ["Si", 0.1169, 0.666, 0.5814], ["O", 0.0849, 0.6374, 0.444], ["Y", 0.8612, 0.2143, 0.7087], ["O", 0.3516, 0.5775, 0.4565], ["Y", 0.4635, 0.4239, 0.467], ["O", 0.2663, 0.937, 0.1434], ["O", 0.9271, 0.4222, 0.7362], ["O", 0.0884, 0.459, 0.2054], ["Y", 0.0644, 0.544, 0.8204], ["O", 0.2102, 0.9562, 0.3758], ["O", 0.9674, 0.3928, 0.9887], ["Y", 0.9182, 0.3433, 0.1773], ["O", 0.5346, 0.7864, 0.3755], ["O", 0.4736, 0.8145, 0.126], ["O", 0.6774, 0.9492, 0.0416], ["O", 0.8113, 0.6326, 0.4207], ["Y", 0.2801, 0.771, 0.7887], ["O", 0.5031, 0.4656, 0.6546], ["O", 0.5828, 0.537, 0.3734], ["Si", 0.2462, 0.07, 0.0873], ["O", 0.7317, 0.0796, 0.6465], ["O", 0.9928, 0.6562, 0.648], ["Y", 0.3941, 0.3381, 0.165], ["O", 0.7321, 0.8414, 0.586], ["O", 0.0847, 0.8248, 0.2187], ["O", 0.0181, 0.2006, 0.2944], ["Y", 0.7645, 0.7789, 0.0197], ["O", 0.7452, 0.2671, 0.8514], ["O", 0.8237, 0.9131, 0.2821], ["Y", 0.3794, 0.7762, 0.4834], ["O", 0.3223, 0.079, 0.9694]]}, "run_times": ["r²SCAN and HSE06 on the channel in our DFT code, 2 runs (3 to 12 atoms): 22 to 28 s each on 16 vCPUs (AMD EPYC, Intel Xeon).", "melt, quench and vibrations of the glass with PET-MAD, 6 runs (104 atoms): 2,905 to 3,006 s each on 4 vCPUs (AMD EPYC).", "r²SCAN relaxation of the glass in our DFT code, 6 runs (104 atoms): 149 to 583 s each on 16 vCPUs (AMD EPYC, Intel Xeon).", "levels of the glass in our DFT code, once with HSE06 and twice with dielectric-dependent PBE0, 6 runs (104 atoms): 224 to 432 s each on 16 vCPUs (AMD EPYC, Intel Xeon).", "melt and quench of the film with PET-MAD, 16 runs (129 atoms): 1,151 to 1,477 s each on 4 vCPUs (AMD EPYC, Intel Xeon).", "relaxation of the sheet on the film with PET-MAD and D3, 16 runs (165 atoms): 363 to 841 s each on 4 vCPUs (AMD EPYC).", "r²SCAN+rVV10 relaxation of the stack in our DFT code, 16 runs (165 atoms): 59 to 158 s each on 16 vCPUs (AMD EPYC, Intel Xeon)."]}